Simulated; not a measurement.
{"formula": "YPd2AgGa2", "space_group": "P-3m1", "property": "plasma frequency and Fermi velocity", "method": {"name": "r²SCAN", "program": "The DFT code and BoltzTraP2 26.3.1", "known_error": "In our tests on 28 metals, its plasma frequencies missed the measured ones by 13% in the median and were mostly too high, most of all in the magnets Fe and FeSn, at 1.7 and 2.6 times the measured."}, "notes": ["BoltzTraP2 interpolated the bands from 238 irreducible k-points. The sums over the Fermi surface are at 300 K, without spin–orbit coupling. The plasma frequency is Drude's, unscreened. All electrons are taken to have one mean free path λ, which isn't calculated. Correlations that make electrons heavier are left out."], "structure": {"cell": {"a": 4.396, "c": 6.41}, "sites": [["Y", "1a", 0, 0, 0], ["Pd", "2d", "1/3", "2/3", 0.2895], ["Ag", "1b", 0, 0, 0.5], ["Ga", "2d", "1/3", "2/3", 0.7086]], "relaxed_in": "r²SCAN", "starting_structure": "a calculated one from the Alexandria database"}, "values": {"plasma_frequency_eV": 5.85, "rms_fermi_velocity_1e5_m_per_s": 7.5, "resistivity_times_mean_free_path_1e-16_ohm_m2": 11.3, "lowest_plasma_frequency_eV": 5.04, "highest_plasma_frequency_eV": 6.21, "resistivity_times_mean_free_path_along_best_axis_1e-16_ohm_m2": 10.2, "resistivity_times_mean_free_path_along_worst_axis_1e-16_ohm_m2": 14.3}, "ground_state": {"method": "r²SCAN", "program": "dft", "energy_above_hull_meV_per_atom": 52, "magnetic_order": "none"}, "notes_on_the_results": {"notes": ["The plasma frequency is 6.21 eV in the ab plane and 5.04 along c, with a root mean square of 5.85. On their own k-mesh, these sums have 0.42 states per eV and atom at the Fermi level.", "The resistivity times λ is 10.2 × 10⁻¹⁶ Ω m² in the ab plane and 14.3 along c, with a harmonic mean of 11.3."]}, "run_times": {"this_property": ["r²SCAN single point with band energies, 2 runs (6 atoms, 450 k-points): 16 s (bands at 98 k-points) and 19 s (bands at 238 k-points) on 4 vCPUs (AMD EPYC).", "r²SCAN single point with band energies (6 atoms, 450 k-points, bands at 320 k-points): 10 s on 16 vCPUs (AMD EPYC).", "BoltzTraP2, band interpolation and Boltzmann transport, 2 runs (6 atoms, 6 bands): 12 s (238 irreducible k-points) and 13 s (98 irreducible k-points) on 4 vCPUs (AMD EPYC).", "Together these used 6.7 vCPU-minutes."]}}